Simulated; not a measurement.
{"material": "amorphous Al₆₀Ca₂₆Ba₈Si₆ oxide", "family": "silicate glasses and oxynitrides", "design": {"base": "Al", "second": "Si", "second_percent": 6, "third": "Ca", "third_percent": 26, "fourth": "Ba", "fourth_percent": 8, "nitrogen": 0}, "nominal_atomic_percent": {"Al": 25.42, "Ba": 3.39, "Ca": 11.02, "O": 57.63, "Si": 2.54}, "method": "One cell of this glass, which learned potentials quenched from the melt and DFT then relaxed. One cell's values scatter about the glass's. Springs kept the hot anions from pairing. So fast a quench leaves more disorder than a real glass has, and the composition may really crystallise or unmix. VASP then calculated the cells in r²SCAN+rVV10 at one k-point, without spin. A cell counts as relaxed if no force is over 0.15 eV/Å. A learned potential proposes how the ions follow a strain or a field, and directions in which it slides are pinned. That can leave one cell's modulus a fifth too high. The moduli are Voigt's averages, an upper bound. Neighbours are counted within 1.32 times the cation's usual distance to its three nearest anions, and their means are over the cations. The mean bond length averages each kind of bond's median. The formation energy is from the elements' crystals and molecules, whose runs had their own cutoff and k-meshes, with no correction. The electrons' responses are plain r²SCAN's. The spectrum is of independent electrons on a finer mesh, with the empty bands raised by HSE06's shift. Tauc's line is fitted where α is 30,000 to 200,000 per cm, and no gap is given where it ends well below the cells' lowest transitions. The index is at 633 nm, from ε∞ in a finite field, with that spectrum's dispersion.", "check_against_measurements": {"summary": "Against measurements on dense films and bulk glasses of oxides and oxynitrides, this method's mean error, and its root-mean-square error in a change, were: density 1% low and 5% (45 cases); Young's modulus 18% low and 21% (29 cases); index 1% high and 3% (34 cases); dielectric constant κ 3% low and 37% (76 cases); Tauc gap 13% low and 23% (31 cases, and 1 with no value). Over amorphous materials of all sorts, they were 1% high and 2% for 50 bond lengths, and 1% high and 13% for 53 coordination numbers. No formation energy or thermal conductivity was compared.", "properties": {"density": {"bar": "met", "least_change_taken_as_resolved": "12%"}, "Young's modulus": {"bar": "missed, with an error in a change of 21% (23% among films), against a bar of 11% and 64% for predicting no change", "least_change_taken_as_resolved": "26%"}, "refractive index": {"bar": "missed, with an error in a change of 4.1% among films, against a bar of 3.5% and 19% for predicting no change", "least_change_taken_as_resolved": "7%"}, "dielectric constant κ": {"bar": "missed, with an error in a change of 37% (45% among films), against a bar of 15% and 90% for predicting no change", "least_change_taken_as_resolved": "45%"}, "Tauc gap": {"bar": "missed, with an error in a change of 23%, against a bar of 9% and 39% for predicting no change", "least_change_taken_as_resolved": "26%"}, "mean bond length": {"bar": "missed, with an error in a change of 2.7% among films, against a bar of 2% and 22% for predicting no change", "least_change_taken_as_resolved": "4%"}, "mean coordination number": {"bar": "missed, with an error in a change of 13% (15% among films), against a bar of 10% and 69% for predicting no change", "least_change_taken_as_resolved": "17%"}}}, "atoms_in_the_cell": {"Al": 26, "Ba": 4, "Ca": 11, "O": 58, "Si": 2}, "density_g_per_cm3": 3.361, "youngs_modulus_gpa": 101.833, "mean_coordination": 5.186, "mean_bond_length_angstrom": 2.12, "formation_energy_ev_per_atom": -3.27, "static_dielectric_constant": 10.273, "refractive_index": 1.699, "tauc_gap_ev": 5.514, "bulk_modulus_gpa": 83.212, "shear_modulus_gpa": 39.286, "electronic_dielectric_constant": 2.833, "hse06_gap_between_levels_at_gamma_ev": 5.16, "failures": [], "structure_from_the_learned_potential": {"cubic_cell_side_angstrom": 10.984, "positions_angstrom": {"Al": [[0.266, 5.636, 3.325], [8.531, 0.204, 3.043], [6.079, 6.748, 10.082], [10.482, 6.628, 0.676], [5.299, 2.614, 4.951], [6.57, 9.161, 10.327], [9.408, 9.108, 0.705], [3.296, 1.948, 10.925], [0.71, 9.639, 10.462], [0.678, 5.88, 9.289], [4.828, 4.498, 0.861], [10.596, 1.147, 4.531], [9.735, 8.234, 3.331], [5.135, 5.584, 3.914], [4.89, 0.086, 6.307], [5.182, 4.446, 6.947], [10.313, 6.708, 6.232], [0.863, 9.376, 5.002], [3.193, 5.006, 9.717], [2.284, 1.544, 5.233], [8.977, 9.489, 5.646], [10.219, 2.896, 2.141], [0.653, 2.857, 10.324], [7.818, 5.584, 7.879], [0.456, 3.619, 4.955], [7.124, 2.733, 2.183]], "Ba": [[3.158, 9.482, 8.604], [7.83, 1.462, 6.891], [3.04, 7.56, 1.397], [2.418, 5.866, 6.236]], "Ca": [[1.265, 0.171, 1.928], [4.873, 0.483, 2.85], [2.587, 3.377, 2.6], [8.851, 0.899, 10.831], [9.799, 8.63, 8.428], [10.563, 3.369, 7.605], [6.613, 8.059, 6.76], [7.019, 7.813, 2.618], [8.243, 3.817, 10.179], [3.016, 2.386, 7.982], [8.334, 4.697, 4.736]], "O": [[0.244, 9.216, 3.349], [1.06, 2.186, 3.88], [5.556, 0.099, 7.947], [9.108, 0.038, 4.756], [7.189, 1.587, 9.491], [8.668, 9.667, 2.23], [5.649, 10.605, 10.52], [10.547, 10.537, 0.485], [7.143, 0.949, 2.29], [6.214, 7.855, 0.517], [3.265, 1.35, 1.545], [4.347, 7.123, 4.447], [3.246, 0.649, 6.509], [8.698, 6.811, 6.966], [6.805, 5.968, 3.718], [10.192, 4.189, 3.347], [4.751, 5.71, 10.54], [8.166, 9.706, 7.125], [8.292, 9.487, 10.367], [1.348, 4.173, 9.182], [8.674, 3.008, 1.336], [6.262, 5.775, 7.082], [0.292, 6.729, 7.806], [2.246, 6.497, 9.855], [2.358, 8.532, 5.357], [4.794, 9.292, 5.931], [6.145, 3.435, 0.93], [4.648, 4.5, 5.221], [0.628, 2.913, 1.106], [10.32, 5.483, 10.38], [10.721, 4.973, 5.967], [5.538, 2.762, 6.754], [10.688, 8.138, 10.74], [4.504, 1.767, 9.676], [9.986, 1.225, 2.792], [0.98, 0.14, 5.154], [6.684, 3.15, 3.862], [0.769, 6.257, 1.797], [10.035, 2.482, 5.527], [10.555, 8.693, 6.041], [5.839, 0.808, 5.05], [9.272, 7.423, 1.727], [1.643, 2.933, 6.253], [5.906, 8.148, 8.99], [2.225, 9.646, 0.288], [8.422, 3.987, 7.742], [8.291, 8.453, 4.432], [3.343, 3.769, 0.129], [1.603, 4.838, 4.095], [3.94, 9.481, 3.344], [10.077, 2.438, 9.67], [3.852, 4.597, 8.107], [3.72, 2.088, 4.234], [0.721, 9.76, 8.764], [4.319, 5.133, 2.398], [7.481, 5.87, 9.589], [1.89, 1.663, 9.933], [10.342, 6.797, 4.287]], "Si": [[3.871, 8.652, 4.717], [5.78, 0.816, 9.415]]}}, "structure_relaxed_by_dft": {"cubic_cell_side_angstrom": 10.975, "positions_angstrom": {"Al": [[0.256, 5.631, 3.319], [8.525, 0.202, 3.05], [6.062, 6.745, 10.08], [10.472, 6.624, 0.665], [5.307, 2.604, 4.95], [6.565, 9.156, 10.321], [9.398, 9.103, 0.713], [3.29, 1.941, 10.919], [0.702, 9.652, 10.455], [0.683, 5.889, 9.268], [4.817, 4.49, 0.859], [10.596, 1.139, 4.527], [9.716, 8.232, 3.326], [5.134, 5.575, 3.906], [4.889, 0.078, 6.307], [5.186, 4.442, 6.944], [10.306, 6.71, 6.217], [0.863, 9.356, 4.994], [3.187, 5.003, 9.709], [2.29, 1.543, 5.232], [8.963, 9.48, 5.651], [10.212, 2.894, 2.136], [0.656, 2.856, 10.313], [7.811, 5.587, 7.87], [0.452, 3.614, 4.953], [7.122, 2.73, 2.177]], "Ba": [[3.138, 9.474, 8.589], [7.84, 1.458, 6.891], [3.044, 7.548, 1.386], [2.424, 5.843, 6.216]], "Ca": [[1.298, 0.133, 1.946], [4.879, 0.485, 2.838], [2.579, 3.37, 2.602], [8.851, 0.905, 10.822], [9.789, 8.622, 8.426], [10.558, 3.376, 7.601], [6.607, 8.066, 6.764], [7.002, 7.803, 2.628], [8.227, 3.808, 10.16], [3.019, 2.389, 7.978], [8.327, 4.694, 4.746]], "O": [[0.247, 9.2, 3.341], [1.062, 2.186, 3.885], [5.558, 0.092, 7.945], [9.114, 0.031, 4.757], [7.19, 1.592, 9.483], [8.667, 9.65, 2.246], [5.656, 10.606, 10.529], [10.542, 10.536, 0.507], [7.146, 0.945, 2.28], [6.204, 7.853, 0.524], [3.261, 1.347, 1.55], [4.361, 7.126, 4.413], [3.248, 0.65, 6.509], [8.695, 6.815, 6.964], [6.808, 5.947, 3.701], [10.181, 4.178, 3.35], [4.733, 5.711, 10.542], [8.158, 9.705, 7.134], [8.288, 9.475, 10.358], [1.355, 4.177, 9.177], [8.669, 3.006, 1.327], [6.26, 5.779, 7.063], [0.309, 6.731, 7.78], [2.247, 6.504, 9.843], [2.347, 8.496, 5.36], [4.777, 9.277, 5.935], [6.13, 3.421, 0.931], [4.653, 4.494, 5.215], [0.629, 2.93, 1.1], [10.304, 5.497, 10.341], [10.711, 4.972, 5.96], [5.544, 2.757, 6.752], [10.685, 8.142, 10.735], [4.5, 1.767, 9.672], [9.975, 1.231, 2.796], [0.996, 0.128, 5.137], [6.687, 3.136, 3.862], [0.764, 6.242, 1.786], [10.034, 2.471, 5.531], [10.54, 8.684, 6.03], [5.842, 0.795, 5.048], [9.261, 7.411, 1.72], [1.65, 2.939, 6.249], [5.887, 8.146, 8.988], [2.226, 9.643, 0.279], [8.414, 3.988, 7.723], [8.274, 8.445, 4.44], [3.333, 3.765, 0.124], [1.597, 4.833, 4.087], [3.888, 9.503, 3.35], [10.067, 2.439, 9.659], [3.859, 4.594, 8.105], [3.723, 2.088, 4.233], [0.691, 9.783, 8.755], [4.305, 5.119, 2.4], [7.458, 5.86, 9.578], [1.888, 1.661, 9.922], [10.325, 6.794, 4.283]], "Si": [[3.857, 8.645, 4.713], [5.778, 0.818, 9.411]]}}, "run_times": ["melt and quench on the learned potential PET-MAD-S 1.6 (with VASP's single points, to correct its pressure), 6 runs (97 to 102 atoms): 6,918 to 9,320 s each on 4 vCPUs (AMD EPYC).", "r²SCAN+rVV10 relaxation in VASP, 6 runs (97 to 102 atoms): 295 to 727 s each on 16 vCPUs (AMD EPYC, Intel Xeon).", "r²SCAN response to a field in VASP, 4 runs (97 to 102 atoms): 1,169 to 1,685 s each on 16 vCPUs (AMD EPYC, Intel Xeon).", "r²SCAN+rVV10 force constants in VASP, 4 runs (97 to 102 atoms): 790 to 899 s each on 16 vCPUs (AMD EPYC).", "r²SCAN+rVV10 elastic constants in VASP, 6 runs (97 to 102 atoms): 704 to 1,203 s each on 16 vCPUs (AMD EPYC, Intel Xeon).", "HSE06 levels in VASP, 4 runs (97 to 102 atoms): 192 to 406 s each on 16 vCPUs (AMD EPYC, Intel Xeon).", "r²SCAN optical spectrum in VASP, 4 runs (97 to 102 atoms): 482 to 872 s each on 16 vCPUs (AMD EPYC, Intel Xeon)."]}